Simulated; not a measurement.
{"formula": "NaFeZr2F11", "space_group": "C2/m", "property": "electronic permittivity and Born charges", "method": {"name": "HSE06 perturbation theory, with the ions held, on the structure from r²SCAN+U (U = 2.5 eV on Fe), in its magnetic order and averaged over that order's domains", "program": "dft", "known_error": "In our tests of HSE06 on 15 magnetic insulators, beside four in which it gave no value or didn't finish, the electronic permittivity was typically 6% from the measured one, and no crystal's mean error was much over 10%, except in two compounds of Eu, whose values were 20 and 51% too high."}, "notes": ["The indices and the reflectance, at normal incidence, hold well below the gap and above the vibrations, and the polarisability is by Clausius and Mossotti's relation. A single permittivity is a mean over directions, and the single index and the reflectance follow from the mean electronic permittivity. The principal indices are listed lowest first, and the birefringence is their spread.", "Tensors have x along a and y in the plane of a and b, and a Born tensor is that of the atom at its site's listed position, with a row for each direction of the field. An element's sites are numbered in the structure's order.", "The remaining notes are on the crystal's structure and ground state.", "In our tests on five chlorides and bromides, the gap in r²SCAN with a U was up to 1.5 eV too narrow. We have tested no fluoride, whose gap may be several eV too narrow.", "r²SCAN+U can choose the wrong magnetic order, or give one to a crystal that really has none."], "caution": "Some of these results are doubtful; see the notes after them.", "structure": {"cell": {"a": 9.152, "b": 6.764, "c": 7.823, "beta": 116.49}, "sites": [["Na", "2a", 0, 0, 0], ["Fe", "2c", 0, 0, 0.5], ["Zr", "4i", 0.4948, 0, 0.7654], ["F", "2d", 0, 0.5, 0.5], ["F", "4g", 0, 0.3294, 0], ["F", "4i", 0.2457, 0, 0.6514], ["F", "4i", 0.267, 0, 0.1068], ["F", "8j", 0.0188, 0.2078, 0.3094]], "relaxed_in": "r²SCAN+U (U = 2.5 eV on Fe)", "starting_structure": "a measured one from the Crystallography Open Database"}, "values": {"electronic_permittivity": 2.14, "refractive_index": 1.46, "principal_refractive_indices": [1.453, 1.467, 1.47], "birefringence": 0.017, "reflectance_below_the_gap": 0.035, "electronic_polarisability_Å3_per_formula_unit": 14.3, "electronic_permittivity_tensor": [[2.12, 0, -0.02], [0, 2.15, 0], [-0.02, 0, 2.15]], "born_charges_e": [{"site": "Na", "mean": 1.17, "tensor": [[1.2, 0, 0.04], [0, 1.25, 0], [0.07, 0, 1.07]]}, {"site": "Fe", "mean": 2.49, "tensor": [[2.63, 0, 0.28], [0, 2.5, 0], [0.17, 0, 2.35]]}, {"site": "Zr", "mean": 4.62, "tensor": [[4.56, 0, -0.22], [0, 4.42, 0], [-0.17, 0, 4.89]]}, {"site": "F1", "mean": -1.26, "tensor": [[-0.98, 0, 0.88], [0, -0.62, 0], [0.88, 0, -2.17]]}, {"site": "F2", "mean": -1.15, "tensor": [[-0.82, 0, 0.52], [0, -0.94, 0], [0.52, 0, -1.71]]}, {"site": "F3", "mean": -1.23, "tensor": [[-2.05, 0, -0.69], [0, -0.65, 0], [-0.68, 0, -1.0]]}, {"site": "F4", "mean": -1.09, "tensor": [[-1.67, 0, -0.49], [0, -0.65, 0], [-0.51, 0, -0.95]]}, {"site": "F5", "mean": -1.17, "tensor": [[-0.72, -0.22, 0.14], [-0.23, -1.88, 0.52], [0.14, 0.45, -0.92]]}]}, "ground_state": {"method": "r²SCAN+U", "program": "dft", "energy_above_hull_meV_per_atom": 3, "magnetic_order": "antiferromagnetic", "kind_of_order_is_decided_in_this_method": false}, "notes_on_the_results": {"notes": ["The structure's stability wasn't tested in HSE06. In r²SCAN+U a vibration at Γ is imaginary, at 57i cm⁻¹.", "The remaining notes are on the crystal's structure and ground state.", "The magnetic order is undecided, since the lowest states are too close to rank with confidence.", "The gap depends on the order: in r²SCAN+U and on the same k-points, another state, with a net moment of 4.0 μB per formula unit, has a gap that is 0.05 eV narrower."]}, "run_times": {"this_property": ["HSE06 single point (30 atoms, 6 k-points, spin-polarised): 7.8 min on 16 vCPUs (AMD EPYC).", "HSE06 DFPT permittivity and Born charges with their ground state (30 atoms, 6 k-points, further k-points of its own for the field's response, spin-polarised): 4.8 min on 32 vCPUs (AMD EPYC).", "Together these used 4.6 vCPU-hours."]}}